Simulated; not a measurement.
{"formula": "BaAl2Te4", "space_group": "P4/nbm", "property": "point defect", "of": {"defect": "Al vacancy", "site": ["Al", "2d", 0.75, 0.25, 0.5]}, "method": {"name": "HSE06 supercell at one k-point, with the atoms held where r²SCAN+rVV10 left them after a search in PBEsol, and corrected for its size", "program": "VASP 6.6.1, with our DFT code for the band gap and the permittivities, and pydefect 0.10.1 for the correction", "known_error": "This sort of defect wasn't checked systematically, but donors' levels deeper than 0.1 eV were 0.3 eV from measured ones on average, and anion vacancies' 0.5 eV; it binds localised holes less deeply than our study in r²SCAN, by up to 2 eV in the widest gaps."}, "notes": ["Charges from +1 to −3 were calculated, in a supercell of 56 atoms whose images lie 13.4 Å apart. There, at one mean-value k-point, away from Γ, VASP relaxed 31 defect structures with PBEsol, and then, with r²SCAN+rVV10, the best at each charge that the defect held. A relaxation stops, often at its first step in the second functional, once it is predicted to gain under 4 meV more in the first or 8 meV in the second, and that gain is counted. One that runs out of steps may have up to 50 meV left. The size correction (after Kumagai and Oba) uses a static permittivity of 8.7 to 10.6 by axis. Of two sites it is on the one that is lowest at a charge of −3, by 0.26 eV in PBEsol. Its other charges were started only there, and on another site its levels may differ.", "The remaining notes are on the crystal's structure and ground state.", "The gap in r²SCAN+rVV10 is typically 20 to 30% too narrow, by our tests.", "With spin–orbit coupling a gap in r²SCAN+rVV10 is usually too narrow, so it needn't be nearer the real one than the gap without."], "caution": "Some of these results are doubtful; see the notes after them.", "values": {"stable_charges": null, "transition_levels": null}, "structure": {"origin_choice": 2, "cell": {"a": 8.551, "c": 6.709}, "sites": [["Ba", "2a", 0.25, 0.25, 0], ["Al", "2c", 0.75, 0.25, 0], ["Al", "2d", 0.75, 0.25, 0.5], ["Te", "8m", 0.0821, 0.9179, 0.2513]], "relaxed_in": "r²SCAN+rVV10", "starting_structure": "a measured one from the Crystallography Open Database"}, "ground_state": {"method": "r²SCAN+rVV10", "program": "our DFT code", "energy_above_hull_meV_per_atom": 0, "magnetic_order": "none"}, "notes_on_the_results": {"notes": ["VASP then ran HSE06 on six of the defect's structures and on the perfect cell, with the atoms held. Those are the states that were stable in r²SCAN or might become so, and the hybrid hasn't tested any other charge. The valence-band top is the perfect cell's highest level, moved by r²SCAN's step from its k-point to the true top, and the gap of 2.3 eV is HSE06's by our DFT code. These values leave out spin–orbit coupling, which narrows the ground state's gap by 0.24 eV.", "Its levels in HSE06 aren't settled, since not every run finished soundly.", "Counting from the valence-band top, the study from r²SCAN+rVV10's energies, in the same gap, has (+1/0) at 0.80 eV; (0/−1) at 1.11 eV; (−1/−2) unsettled at 1.21 eV; (−2/−3) at 1.92 eV. That study's energy at a charge of −2 isn't plain r²SCAN's, whose self-interaction tends to spread a carrier. The trapped hole's energy is taken from its orbital, as calculated in the same structure without that carrier.", "These further numbers aren't settled. By HSE06's own states, at +1, 0, −1, −2 and −3, (+1/0) lies 0.93 eV above the valence-band top, (0/−2) lies 0.93 eV below the conduction-band bottom and (−2/−3) lies 0.57 eV below the conduction-band bottom."]}, "run_times": {"this_property": ["Our DFT code, r²SCAN single point, 2 runs (14 atoms): 11 s (24 k-points) and 13 s (72 k-points) on 4 vCPUs (AMD EPYC).", "Our DFT code, r²SCAN single point with band energies (14 atoms, 24 k-points, bands at 34 k-points): 9 s on 16 vCPUs (AMD EPYC).", "Our DFT code, r²SCAN single point with band energies, 2 runs (14 atoms): 11 s (54 k-points, bands at 4 k-points) and 12 s (24 k-points, bands at 11 k-points) on 4 vCPUs (AMD EPYC).", "Our DFT code, HSE06 single point with band energies (14 atoms, 36 k-points, bands at 1 k-point): 1.8 min on 16 vCPUs (Intel Xeon).", "Our DFT code, r²SCAN DFPT Γ-point phonons, permittivity and Born charges with their ground state (14 atoms, 36 k-points, further k-points of its own for the field's response): 14 min on 4 vCPUs (AMD EPYC 7R32).", "pydefect, finite-size charge corrections, 42 runs: 2 to 3 s each on 4 vCPUs, summing to 93 s.", "Its runs, timed or not, include those on the perfect crystal, and the semilocal search for the defect's structures."]}}